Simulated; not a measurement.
{"series": "Ir(CO)* → Ir* + CO* on Ir(111)", "what_changes": "the layer that covers the face", "about": "These values are gathered from the members' own records, and the series may have further members that aren't given here. A pair of members is compared in the methods that have both. The methods disagree on it if two put it in opposite orders, each by more than any stated margin, and it's otherwise too close to tell if one is within that margin. Signs are counted likewise. A percentage is null where the mean size is within the margin. Agreement between methods doesn't show that they're right.", "quantities": [{"quantity": "the top above the reactants, in eV", "methods_and_checks": ["Plane-wave PAW DFT. rev-vdW-DF2 made the structures and vibrations, from starts that learned potentials proposed, and r²SCAN+rVV10, optB88-vdW and RPBE are single points on those structures. optB88-vdW is close kin to rev-vdW-DF2, so their agreement shows little. RPBE has no dispersion, so it binds large fragments too weakly, to the slab and to each other. A star marks what is adsorbed. Energies are electronic, with no zero-point energy unless they say so. PET-MAD ran with D3 dispersion. A covered cell keeps its whole layer, and no barrier to getting through that is counted. Against 15 barriers of small molecules on Ru, Rh, Ir and NiAl, derived from measurements (three are those of functionals that match molecular beams, one of them RPBE), the mean absolute error was 0.41 eV (46% of the mean size) in rev-vdW-DF2, 0.50 (55%) in r²SCAN+rVV10, 0.35 (39%) in optB88-vdW and 0.16 (18%) in RPBE. On average rev-vdW-DF2 put the 7 from the gas 0.56 eV (77%) too low, the 5 splittings on the surface 0.29 eV (31%) too low and the 3 recombinations 0.28 eV (22%) too high. In rev-vdW-DF2, 29 differences between them of over 0.2 eV (0.87 on average) were 58% off, and 86% had the right sign. So rev-vdW-DF2 missed our pass mark (0.2 eV and 25%, with differences under 50% off and 85% right in sign). RPBE met it. Trends between faces are barely tested. No measured case had a halogen, a precursor or a large ligand, or was on Mo or a silicide. That check is of clean faces. Among spectators only two values were checked, water's binding among O on Ru and CO's barrier to burning among O on Rh (with 0.44 of a layer, against the measured 0.5), and the mean absolute error was 0.18 eV (20% of the mean size) in rev-vdW-DF2, 0.33 (37%) in r²SCAN+rVV10, 0.18 (21%) in optB88-vdW and 0.27 (30%) in RPBE. These are too few for a pass."], "members": [{"member": "none", "rev-vdW-DF2": 0.48, "r²SCAN+rVV10": 0.45, "optB88-vdW": 0.52, "RPBE": 0.73}, {"member": "CO*, 6 in the cell, or 5.8 a nm²", "rev-vdW-DF2": 0.83, "r²SCAN+rVV10": 0.81, "optB88-vdW": 0.87, "RPBE": 1.12}], "agreement": {"margin": 0.05, "all methods but RPBE": {"on_each_member's_sign": {"agree": 2, "disagree": 0}, "on_each_pair's_order": {"agree": 1, "disagree": 0}}, "all methods": {"on_each_member's_sign": {"agree": 2, "disagree": 0}, "on_each_pair's_order": {"agree": 1, "disagree": 0}}, "r²SCAN+rVV10 against rev-vdW-DF2": {"on_each_member's_sign": {"agree": 2, "disagree": 0}, "on_each_pair's_order": {"agree": 1, "disagree": 0}, "mean_difference": -0.025, "mean_absolute_difference_as_percent_of_the_mean_size": 3.8, "mean_absolute_difference_in_changes_between_members_as_percent_of_their_mean_size": 2.9}, "optB88-vdW against rev-vdW-DF2": {"on_each_member's_sign": {"agree": 2, "disagree": 0}, "on_each_pair's_order": {"agree": 1, "disagree": 0}, "mean_difference": 0.04, "mean_absolute_difference_as_percent_of_the_mean_size": 6.1, "mean_absolute_difference_in_changes_between_members_as_percent_of_their_mean_size": 0.0}, "RPBE against rev-vdW-DF2": {"on_each_member's_sign": {"agree": 2, "disagree": 0}, "on_each_pair's_order": {"agree": 1, "disagree": 0}, "mean_difference": 0.27, "mean_absolute_difference_as_percent_of_the_mean_size": 41.2, "mean_absolute_difference_in_changes_between_members_as_percent_of_their_mean_size": 11.4}}}]}